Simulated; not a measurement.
{"formula": "Y2MnRu5B2", "space_group": "P4/mbm", "property": "magnetic ground state among collinear orders", "method": {"name": "r²SCAN", "program": "dft", "known_error": "On metals of V to Ni other than oxides and halides in our tests, it told rightly whether a magnet has a net moment or is an antiferromagnet in 82 of 96, made strong magnets' net moments 14% too large on average, and gave moments to 13 of 22 that have no magnetic order. Its competing phases and elements may have used any of our builds. Put on one zero, their energies agreed within 0.13 meV per atom in nine of ten, but about one magnetic run in fifty ended in another state."}, "notes": ["The moments are spins alone, and a site's is that within a sphere whose radius is about 0.4 of its atom's shortest bond.", "A label such as Ru1 counts that element's sites, in the structure's order.", "The polarisation is averaged over about 0.1 eV.", "Moments that are too large can reverse the polarisation's sign, as they do in iron.", "In our tests r²SCAN made most magnetic metals' net moments too large, a few by over half. A weak moment can be several times too large, and even a large one may not be real."], "caution": "Some of these results are doubtful; see the notes after them.", "structure": {"cell": {"a": 9.509, "c": 3.098}, "sites": [["Y", "4g", 0.1755, 0.6755, 0], ["Mn", "2a", 0, 0, 0], ["Ru", "2c", 0, 0.5, 0.5], ["Ru", "8j", 0.0702, 0.2171, 0.5], ["B", "4g", 0.377, 0.877, 0]], "relaxed_in": "r²SCAN", "starting_structure": "a calculated one from the Alexandria database"}, "values": {"magnetic_order": "ferromagnetic", "kind_of_order_is_decided_in_this_method": true, "net_moment_μB_per_formula_unit": 2.25, "magnetisation_T": 0.19, "site_moments_μB": {"Mn": 3.47, "Ru1": -0.2, "Ru2": -0.2}, "spin_polarisation_at_fermi_level_percent": 21, "list_of_orders": [{"order": "parallel spins", "energy_meV_per_magnetic_atom": 0}, {"order": "spins opposed in half of the Mn–Mn pairs at 3.10 Å and none at 6.72 Å", "energy_meV_per_magnetic_atom": 43}, {"order": "spins opposed in none of the Mn–Mn pairs at 3.10 Å and all at 6.72 Å", "energy_meV_per_magnetic_atom": 55}, {"order": "spins opposed in half of the Mn–Mn pairs at 3.10 Å and all at 6.72 Å", "energy_meV_per_magnetic_atom": 55}, {"order": "spins opposed in all of the Mn–Mn pairs at 3.10 Å and none at 6.72 Å", "energy_meV_per_magnetic_atom": 89}]}, "ground_state": {"method": "r²SCAN", "program": "dft", "energy_above_hull_meV_per_atom": 32}, "notes_on_the_results": {"notes": ["By their coarse meshes of k-points, the list's energies can be several meV off.", "This is the lowest state found from eight collinear starts. The list's distances and energies, per Mn, are from rougher runs with fewer k-points, on the structure relaxed from parallel spins. With the two compared states relaxed and with the full k-points, the best other state of short period (spins opposed in none of the pairs at 3.10 Å and all at 6.72 Å) lies 53 meV per Mn higher. An order that turns over less often, as with two layers up and two down, or unevenly, as with one spin in four, lies closer to parallel spins, at +43 meV per Mn in the rougher runs, but isn't counted as the best other state. The list leaves out further states, from +58 up."]}}